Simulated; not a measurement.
{"formula": "ZnGaAlO4", "space_group": "Imma", "property": "point defect", "of": {"defect": "Ga on Al's site"}, "method": {"name": "r²SCAN supercell at one k-point, searched from several starting structures in PBEsol, corrected for its size, and set against HSE06's band edges", "program": "VASP 6.6.1, with our DFT code for the band edges and the permittivity, and pydefect 0.10.1 for the correction"}, "notes": ["Charges from +2 to −2 were calculated, in a supercell of 84 atoms whose images lie 10.0 Å apart. There, at one mean-value k-point, away from Γ, VASP relaxed 15 defect structures with PBEsol, and then, with r²SCAN, the best at each charge that the defect held. A relaxation stops, often at its first step in the second functional, once it is predicted to gain under 4 meV more in the first or 8 meV in the second, and that gain is counted. One that runs out of steps may have up to 50 meV left. The size correction (after Kumagai and Oba) uses a static permittivity of 9.4 to 9.7 by axis.", "O₂ is taken as no richer than at 1000 K and 1 bar, and all else is at 0 K.", "An electron that might trap itself beside it wasn't sought. Only the nearest neighbours are listed, so longer bonds may be left out. HSE06 often makes so wide a gap too narrow, by a few tenths of an eV or, in the widest, by over 2 eV, so levels may lie further from one edge or both than is given, and one just inside the true gap may be missed. The edges' error also passes into the formation energies of charged states, and of those with a shallow or localised carrier.", "The remaining notes are on the crystal's structure and ground state.", "The gap in r²SCAN is typically 20 to 30% too narrow, by our tests."], "caution": "Some of these results are doubtful; see the notes after them.", "structure": {"cell": {"a": 5.76, "b": 5.835, "c": 8.22}, "sites": [["Zn", "4e", 0, 0.25, 0.6266], ["Ga", "4a", 0, 0, 0], ["Al", "4c", 0.25, 0.25, 0.25], ["O", "8h", 0, 0.0309, 0.2414], ["O", "8i", 0.2298, 0.25, 0.0176]], "relaxed_in": "r²SCAN", "starting_structure": "a calculated one from the Alexandria database"}, "values": {"host_band_gap_eV": 5.1, "stable_charges": [0], "transition_levels": [], "formation_energy_with_fermi_level_at_valence_band_top_eV": {"0": 0.08}, "formation_energy_with_fermi_level_in_mid_gap_eV": 0.08, "growth_for_these_energies": {"favours_the_defect": "most", "chemical_potentials_from_elements_at_0_K_eV": {"Ga": -0.18, "Al": -3.27}, "in_equilibrium_with": ["the phases into which the crystal would decompose, in its place", "solid ZnAl₂O₄ from the Materials Project", "solid ZnGa₂O₄ from the Materials Project"]}}, "ground_state": {"method": "r²SCAN", "program": "our DFT code", "energy_above_hull_meV_per_atom": 8, "magnetic_order": "none"}, "notes_on_the_results": {"notes": ["Aligned by the mean electrostatic potential, HSE06's valence-band top lies 0.88 eV below r²SCAN's, and its conduction-band bottom 0.29 eV above r²SCAN's, whose gap is 3.93 eV with the supercell's settings. Unless it is said below, a deep level stays put while those edges move, so its depth changes by that edge's shift.", "At a charge of 0, it has 6 O at 1.99 Å, where Al had 6 O at 1.92 Å. At a charge of +1 the defect has the localised hole. 26% of its orbital is on one O, with 15% on another O and 8% on one Zn nearby. The first O's bond to Al, of 1.92 Å, lengthens by 0.07 Å, its bond to Zn, of 1.96 Å, lengthens by 0.08 Å, and its 2 bonds to Ga, of 1.99 Å, lengthen by 0.03 Å.", "These energies put the crystal 8 meV per atom above its competing phases of other formulas, which is within the functional's error, so it is taken as level with them, which narrows the chemical potentials' range or fixes them.", "The following capture's numbers are only for information, and aren't settled, since the energy of one of its two charges isn't. At a charge of +1 the defect can capture an electron from the conduction-band bottom, which frees 4.94 eV. The atoms then move, by 1.4 amu^½ Å in mass-weighted distance, and give 0.60 eV to phonons, so the emission peaks at 4.34 eV. Of that relaxation, 0.31 eV is the correction for the cell's size, mostly for the ions' polarisation beyond it. The motion and its forces are only those within the cell. By the forces that set off that motion, the phonons' mean energy is 55 meV, and so the Huang–Rhys factor is 11. That makes the band 0.43 eV wide at half its height in the cold, and 0.48 eV at 300 K. The two states' parabolas cross 7.8 eV up, which is the classical barrier to capture without light. Any error in HSE06's gap passes into these energies.", "A hole traps itself beside it by 0.16 eV, and in the perfect crystal by 0.31 eV, so the defect hardly binds it, and the energy and levels at a charge of +1 aren't counted.", "These numbers aren't settled, and are only for information. With the Fermi level at the valence-band top, the formation energy came out at −0.08 eV at a charge of +1. A localised carrier's energy is from an orbital of the distorted cell without it, and moves with its band edge from r²SCAN to HSE06. Counted from the valence-band top, the runs put the level (+1/0) at 0.16 eV."], "on_the_method": {"known_error": "This sort of defect wasn't checked systematically, but donors' levels deeper than 0.1 eV were 0.4 eV from measured ones on average, and anion vacancies' 0.6 eV; formation energies were 0.5 eV off for Schottky and Frenkel pairs, nearly all in halides, and a like calculation of neutral oxygen vacancies was 0.8 eV off."}}, "run_times": {"this_property": ["Our DFT code, r²SCAN single point (14 atoms, 4×4×4 k-mesh): 5 s on 4 vCPUs (Intel Xeon 6975P-C).", "Our DFT code, HSE06 single point with band energies (14 atoms, 48 k-points, bands at 2 k-points): 25 s on 16 vCPUs (Intel Xeon).", "Our DFT code, r²SCAN single point with band energies (14 atoms, 5×5×5 k-mesh, bands at 4 k-points): 9 s on 4 vCPUs (Intel Xeon 6975P-C).", "Our DFT code, r²SCAN DFPT Γ-point phonons, permittivity and Born charges with their ground state (14 atoms, 4×4×4 k-mesh, further k-points of its own for the field's response): 63 s on 4 vCPUs (Intel Xeon 6975P-C).", "pydefect, finite-size charge corrections, 16 runs: 2 to 4 s each on 4 vCPUs (AMD EPYC), summing to 40 s.", "Its runs, timed or not, include those on the perfect crystal, and any on an element, but not those behind its hull of competing phases."]}}